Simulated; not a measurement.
{"formula": "Rb2MnS3", "space_group": "Cmce", "property": "magnetocrystalline anisotropy and orbital moments", "method": {"name": "r²SCAN with spin–orbit coupling, in the projected form, by second variation, without the spins' canting", "program": "dft", "known_error": "Our tests hardly cover such a crystal, and so don't give its error. r²SCAN has no unique form for spins that can tilt. On 60 random magnets with small cells, in the DFT code but with older PAW data and coarser k-meshes, the spin–orbit part in its multicollinear form, which we trust less, differed from the projected form's by a median of 21%, and had the other sign for 6."}, "notes": ["The anisotropy is for 0 K, and includes the dipolar energy. We haven't tested the orbital moments against measurements.", "An element's sites are numbered as they come in the structure.", "The remaining notes are on the crystal's structure and ground state.", "r²SCAN+rVV10 can choose the wrong magnetic order, or give one to a crystal that really has none."], "caution": "Some of these results are doubtful; see the notes after them.", "values": {"anisotropy_constant_MJ_per_m3": 0.092, "anisotropy_energy_meV_per_magnetic_atom": 0.1, "easy_axis": "a", "hard_axis": "b", "direction_is_clear_of_the_known_error": null, "spin_magnetisation_T": 0.2, "orbital_moments_μB": {"spins along a": {"Mn": -0.003, "S2": -0.002, "S3": -0.001}, "spins along c": {"Mn": -0.002, "S2": -0.003, "S3": 0.004}}}, "structure": {"cell": {"a": 6.869, "b": 13.058, "c": 15.683}, "sites": [["Rb", "8f", 0, 0.0695, 0.1531], ["Rb", "8f", 0, 0.1401, 0.5718], ["Mn", "8f", 0, 0.2571, 0.3341], ["S", "8e", 0.25, 0.2966, 0.25], ["S", "8f", 0, 0.0981, 0.3625], ["S", "8f", 0, 0.1535, 0.9473]], "relaxed_in": "r²SCAN+rVV10", "starting_structure": "a calculated one from the Alexandria database"}, "ground_state": {"method": "r²SCAN+rVV10", "program": "dft", "energy_above_hull_meV_per_atom": 78, "magnetic_order": "ferromagnetic"}, "notes_on_the_results": {"notes": ["These values may be far off, even in sign, since it is an insulator whose Mn has 4 of one spin's d orbitals, and none of the other's, over 80% full.", "Spin–orbit coupling is added to the collinear state by second variation. In r²SCAN the spin moments within atomic spheres are Mn 2.74, S1 −0.04, S3 −0.04 μB. Without spin–orbit coupling, and on a rough k-mesh, the gap is about 0.2 eV.", "The easiest direction comes out as a. Spins along c cost 0.101 meV per magnetic atom more, and along b, the hardest, 0.290. The barrier between the first two is K = 0.092 MJ/m³. In our tests on insulators semilocal functionals have missed by as much as this K, so which direction is easiest is in some doubt.", "In meV per magnetic atom, the energy along c less that along a is made of +0.094 from spin–orbit coupling in second variation and +0.007 from the dipolar fields between the atoms (without a sample's shape). Half the change in each element's spin–orbit energy is Rb +0.000, Mn +0.127, S −0.032. That splits what two elements cause together equally between them, and would add up to the first part if second order were exact.", "Orbital moments are means over a site's atoms, projected on orthogonalised (Löwdin) atomic orbitals, in second variation, and positive where parallel to the atom's spin.", "The anisotropy field 2|K|/M would be 1.16 T and the hardness 1.71, but no field, magnetic hardness or energy product is given as a value where μ₀M is under 0.2 T.", "The dipolar part is summed over the spin density of the run without spin–orbit coupling. It leaves out each atom's field on itself, taking an atom to be all the points that lie nearest to it. With touching spheres as the atoms, it would be +0.011 meV per magnetic atom, in place of +0.007.", "In its projected form, r²SCAN sees the spin density only along the direction that is being tested, so a tilt of the spins away from that direction has no exchange field. Symmetry lets the spins cant when they lie along some of these directions. The projected form leaves out the energy of that canting, which can exceed the whole anisotropy, and reverse its sign. Second variation in the multicollinear form, which includes canting but can also give an ion a false anisotropy, above all one of spin ½, would make the whole energy along c less that along a +0.094 meV per magnetic atom, in place of +0.101.", "The finest k-mesh has 192 points, with a smearing of 0.05 eV. The directions are compared by their free energies at that smearing. The PAW data and the cutoff, of 528 eV, are the defaults of the DFT code.", "The remaining notes are on the crystal's structure and ground state.", "Calculated moments can open a gap as narrow as this crystal's in one that is really a metal, as r²SCAN's do in TaSe₂, though a real gap may also be wider."]}, "run_times": {"this_property": ["r²SCAN single point (24 atoms, 24 k-points, spin-polarised): 24 s on 8 vCPUs (Intel Xeon).", "NumPy and SciPy, dipolar sum over the spin density: 26 s on 8 vCPUs (Intel Xeon).", "r²SCAN single point with force-theorem magnetic anisotropy, continued from the converged state, 3 runs (24 atoms, 24 k-points, spin-polarised): from 78 s to 4.5 min (192-point k-mesh for the non-self-consistent bands) on 8 vCPUs (Intel Xeon), summing to 9.1 min.", "Together these used 80 vCPU-minutes."]}}